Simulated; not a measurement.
{"title": "P in place of C, by its depth in H-covered diamond(001)-2×1", "sort": "surface segregation", "process": "epitaxy on diamond from the vapour, or its doping, pretreatment or contamination", "equation": "P (deep) + C (shallow) → P (shallow) + C (deep)", "surface": "H-covered diamond(001)-2×1: rows of dimers, eight to a cell. Each dangling bond bears H.", "series": [{"series": "surface segregation, as the crystal changes (dopant: P; face: (001)-2×1; cover: H)", "what_changes": "the crystal", "here": "diamond"}, {"series": "surface segregation, as the dopant changes (crystal: diamond; face: (001)-2×1; cover: H)", "what_changes": "the dopant", "here": "P"}, {"series": "surface segregation, as the face changes (dopant: P; crystal: diamond; cover: H)", "what_changes": "the face", "here": "(001)-2×1"}, {"series": "surface segregation, as the cover changes (dopant: P; crystal: diamond; face: (001)-2×1)", "what_changes": "the cover", "here": "H"}], "method": {"slab": "The slab has 14 atomic layers, and was built at the bulk's r²SCAN+rVV10 lattice constants. Its lowest two layers are held, as is the underside's ending of H on dimers. The top's reconstruction and cover were chosen, and weren't tested against others. The dopant was relaxed from the lattice's sites. No other form, such as an interstitial, was searched for. For this record DFT relaxed all but the 48 held atoms of the slab's 256 (PC₂₂₃H₃₂), in a periodic cell of 10.06 by 10.06 Å at 90° (1.01 nm²) that is 25 Å high.", "dft": "Plane-wave PAW DFT in our DFT code, with a cutoff of 510 eV (around which the plane waves fade out), a 2×2 mesh of k-points shifted from Γ by 0.5 and 0.5 of a step, Gaussian smearing of 0.02 eV and a dipole correction. Each gas is one molecule in a box, at the same cutoff. Structures were converged on r²SCAN+rVV10's own forces, to 0.03 eV/Å unless a doubt says otherwise, by our optimiser, in which a learned potential only chooses the next point. Each energy is then a single point with a search for lower electronic states, magnetic ones included. The values in HSE06-D3(BJ), rev-vdW-DF2, RPBE and ωB97M-V are such single points on r²SCAN+rVV10's structures, and not those methods' own minima or saddles. RPBE has no dispersion term, so can put a state that dispersion binds, as it does a large adsorbed molecule, far too high. The values on a finer k-mesh are single points on the same structures.", "search": "Each slab was relaxed by DFT from the built lattice, with no search for rebuilt forms, so a lower form may exist.", "warnings": "The optimiser's points go through the program's interface for dynamics, which can warn of a trajectory's energy whenever the search jumps to an unrelated structure. A real change of electronic state at a given structure shows against its single point, and is then listed as a doubt."}, "known_errors": ["This sort of step missed our check against measurements. Against 6 measured segregation enthalpies on Si(001) and Ge(001), r²SCAN+rVV10 was off by 0.29 eV on average (53% of their mean size), and too low in 4. On the same structures the error was 0.30 eV (53%) in HSE06-D3(BJ), 0.26 eV (47%) in rev-vdW-DF2, 0.28 eV (51%) in RPBE. Of 9 differences over 0.3 eV between those cases, r²SCAN+rVV10 had the right sign in 8, and was off by 0.39 eV (72%) on average. The references are all one laboratory's, from growth that may not have reached equilibrium, and no compound was checked.", "On our structures, mostly of non-metals, VASP's single points repeated 133 of r²SCAN+rVV10's barriers to 0.008 eV on average (1% of their mean size), and 159 reaction energies to 0.012 eV (1%). A finer k-mesh moved such values by under 0.01 eV on average (under 1%), and by 0.17 eV at most.", "Segregation energies can depend more on the k-mesh than that average, where the dopant gives a carrier. A dopant can also give its carrier to the surface's own states, and its energy then needn't have levelled off by the deep reference's layer.", "Energies are electronic ones, extrapolated to no smearing, with no zero-point, thermal or entropy terms and no spin–orbit coupling. They hold for this slab and coverage, and the slab's size wasn't varied for this case."], "doubts": ["Some of these results are doubtful; see the notes after them."], "values": [{"quantity": "segregation energy to the top atomic layer"}, {"quantity": "segregation energy to the second atomic layer"}, {"quantity": "segregation energy to the third atomic layer (between the dimer rows)"}, {"quantity": "segregation energy to the third atomic layer (under a dimer row)"}, {"quantity": "segregation energy to the fourth atomic layer (between the dimer rows)"}, {"quantity": "segregation energy to the fourth atomic layer (under a dimer row)"}, {"quantity": "segregation energy to the sixth atomic layer"}, {"quantity": "segregation energy to the top atomic layer, with that site's H gone to the gas as ½ H₂"}], "notes": ["HSE06-D3(BJ)'s values are less sure, since the program warned of the state “P in the third atomic layer (between the dimer rows)”, the state “P in the third atomic layer (under a dimer row)”, the state “P in the fourth atomic layer (between the dimer rows)”, the state “P in the fourth atomic layer (under a dimer row)”, the state “P in the sixth atomic layer” and the state “P in the ninth atomic layer” (density in vacuum, gap may close).", "rev-vdW-DF2's values are less sure, since the program warned of the state “P in the third atomic layer (between the dimer rows)”, the state “P in the third atomic layer (under a dimer row)”, the state “P in the fourth atomic layer (between the dimer rows)”, the state “P in the fourth atomic layer (under a dimer row)”, the state “P in the sixth atomic layer” and the state “P in the ninth atomic layer” (density in vacuum).", "RPBE's values are less sure, since the program warned of the state “P in the third atomic layer (between the dimer rows)”, the state “P in the third atomic layer (under a dimer row)”, the state “P in the fourth atomic layer (between the dimer rows)”, the state “P in the fourth atomic layer (under a dimer row)”, the state “P in the sixth atomic layer” and the state “P in the ninth atomic layer” (density in vacuum).", "r²SCAN+rVV10 on a finer k-mesh's values are less sure, since the program warned of the state “P in the third atomic layer (between the dimer rows)”, the state “P in the third atomic layer (under a dimer row)”, the state “P in the fourth atomic layer (between the dimer rows)”, the state “P in the fourth atomic layer (under a dimer row)”, the state “P in the sixth atomic layer” and the state “P in the ninth atomic layer” (density in vacuum)."], "states": {"about": "All of these are r²SCAN+rVV10's, unless a key names another method. An atom's number is its place in the cell, and a bonded neighbour is any atom within about 1.3 times the sum of the covalent radii, which at a saddle can be a mere contact. Atoms' moments are Hirshfeld's. A slab's gap and edges are those of the whole thin slab at its k-points, surface states and underside included, so they aren't the material's own. Those points omit Γ, so they can overstate even the slab's gap, and serve only to compare states. Where a molecule has no bound empty level, its LUMO is a state of its box. The dipole is the whole cell's, and is positive where its positive end is on top.", "each": [{"state": "P in the top atomic layer", "formula": "PC₂₂₃H₃₂", "forms_relaxed_by_dft": 1, "bonded_neighbours_Å": {"P6": "H255 1.52, C22 1.83, C26 1.90, C7 1.90"}, "bader_charges_e": {"P6": 1.61}, "moments_muB": {"cell": 1.0, "P6": 0.41, "H255": 0.21, "C26": 0.17}, "gap_eV": {"r²SCAN+rVV10": 1.59, "HSE06-D3(BJ)": 2.23}, "band_edges_from_the_vacuum_eV": {"r²SCAN+rVV10": {"highest_filled": -3.38, "lowest_empty": -1.79}, "HSE06-D3(BJ)": {"highest_filled": -3.68, "lowest_empty": -1.45}}, "dipole_e_Å": -0.06, "positions_Å": "P6 4.16 3.75 18.88; C7 6.01 3.78 18.48; C22 3.83 2.44 17.65; C26 3.83 5.11 17.60; H255 4.33 2.87 20.11"}, {"state": "P in the second atomic layer", "formula": "PC₂₂₃H₃₂", "forms_relaxed_by_dft": 1, "bonded_neighbours_Å": {"P22": "C6 1.76, C2 1.76, C38 1.82, C39 1.95"}, "bader_charges_e": {"P22": 2.18}, "moments_muB": {"cell": 1.0, "P22": 0.41, "C38": 0.11}, "gap_eV": {"r²SCAN+rVV10": 1.38, "HSE06-D3(BJ)": 1.54}, "band_edges_from_the_vacuum_eV": {"r²SCAN+rVV10": {"highest_filled": -1.74, "lowest_empty": -0.36}, "HSE06-D3(BJ)": {"highest_filled": -1.98, "lowest_empty": -0.44}}, "dipole_e_Å": 0.08, "positions_Å": "C2 4.41 1.06 18.66; C6 4.41 3.97 18.66; P22 3.65 2.52 18.05; C38 2.38 2.52 16.75; C39 5.04 2.52 16.68"}, {"state": "P in the third atomic layer (between the dimer rows)", "formula": "PC₂₂₃H₃₂", "forms_relaxed_by_dft": 1, "bonded_neighbours_Å": {"P38": "C21 1.72, C22 1.72, C54 1.73, C50 1.73"}, "bader_charges_e": {"P38": 3.08}, "moments_muB": {"cell": 1.0}, "gap_eV": {"r²SCAN+rVV10": 0.17, "HSE06-D3(BJ)": 0.09}, "band_edges_from_the_vacuum_eV": {"r²SCAN+rVV10": {"highest_filled": -2.47, "lowest_empty": -2.3}}, "dipole_e_Å": -0.43, "positions_Å": "C21 1.02 2.52 17.76; C22 4.01 2.52 17.76; P38 2.52 2.52 16.90; C50 2.52 1.16 15.83; C54 2.52 3.88 15.83"}, {"state": "P in the third atomic layer (under a dimer row)", "formula": "PC₂₂₃H₃₂", "forms_relaxed_by_dft": 1, "bonded_neighbours_Å": {"P39": "C55 1.69, C51 1.69, C23 1.70, C22 1.71"}, "bader_charges_e": {"P39": 3.2}, "moments_muB": {"cell": 1.0}, "gap_eV": {"r²SCAN+rVV10": 0.16, "HSE06-D3(BJ)": 0.03}, "band_edges_from_the_vacuum_eV": {"r²SCAN+rVV10": {"highest_filled": -2.46, "lowest_empty": -2.3}}, "dipole_e_Å": -0.42, "positions_Å": "C22 3.73 2.52 17.79; C23 6.33 2.52 17.79; P39 5.03 2.52 16.69; C51 5.03 1.14 15.71; C55 5.03 3.89 15.71"}, {"state": "P in the fourth atomic layer (between the dimer rows)", "formula": "PC₂₂₃H₃₂", "forms_relaxed_by_dft": 1, "bonded_neighbours_Å": {"P54": "C42 1.72, C38 1.72, C69 1.72, C70 1.72"}, "bader_charges_e": {"P54": 3.11}, "moments_muB": {"cell": 1.0}, "gap_eV": {"r²SCAN+rVV10": 0.13, "HSE06-D3(BJ)": 0.07}, "band_edges_from_the_vacuum_eV": {"r²SCAN+rVV10": {"highest_filled": -2.4, "lowest_empty": -2.27}}, "dipole_e_Å": -0.33, "positions_Å": "C38 2.52 2.39 16.95; C42 2.52 5.15 16.95; P54 2.52 3.77 15.93; C69 1.16 3.77 14.86; C70 3.87 3.77 14.86"}, {"state": "P in the fourth atomic layer (under a dimer row)", "formula": "PC₂₂₃H₃₂", "forms_relaxed_by_dft": 1, "bonded_neighbours_Å": {"P55": "C39 1.67, C43 1.67, C70 1.68, C71 1.68"}, "bader_charges_e": {"P55": 3.28}, "moments_muB": {"cell": 1.0}, "gap_eV": {"r²SCAN+rVV10": 0.12, "HSE06-D3(BJ)": 0.07}, "band_edges_from_the_vacuum_eV": {"r²SCAN+rVV10": {"highest_filled": -2.39, "lowest_empty": -2.26}}, "dipole_e_Å": -0.31, "positions_Å": "C39 5.03 2.39 16.73; C43 5.03 5.16 16.73; P55 5.03 3.77 15.79; C70 3.63 3.77 14.86; C71 6.43 3.77 14.86"}, {"state": "P in the sixth atomic layer", "formula": "PC₂₂₃H₃₂", "forms_relaxed_by_dft": 1, "bonded_neighbours_Å": {"P86": "C102 1.69, C66 1.69, C70 1.69, C103 1.70"}, "bader_charges_e": {"P86": 3.22}, "moments_muB": {"cell": 1.0}, "gap_eV": {"r²SCAN+rVV10": 0.07, "HSE06-D3(BJ)": 0.02}, "dipole_e_Å": -0.16, "positions_Å": "C66 3.75 1.13 15.04; C70 3.75 3.90 15.04; P86 3.76 2.52 14.06; C102 2.39 2.52 13.07; C103 5.15 2.52 13.08"}, {"state": "P in the ninth atomic layer", "formula": "PC₂₂₃H₃₂", "forms_relaxed_by_dft": 1, "bonded_neighbours_Å": {"P134": "C118 1.69, C154 1.69, C150 1.69, C119 1.70"}, "bader_charges_e": {"P134": 3.22}, "moments_muB": {"cell": 1.0}, "gap_eV": {"r²SCAN+rVV10": 0.03, "HSE06-D3(BJ)": 0.02}, "dipole_e_Å": 0.08, "positions_Å": "C118 2.39 3.77 12.37; C119 5.15 3.77 12.36; P134 3.76 3.77 11.39; C150 3.76 2.39 10.41; C154 3.76 5.15 10.41"}, {"state": "P in the top atomic layer, without that site's H", "formula": "PC₂₂₃H₃₁", "forms_relaxed_by_dft": 1, "bonded_neighbours_Å": {"P6": "C26 1.83, C22 1.83, C7 1.93"}, "bader_charges_e": {"P6": 1.36}, "gap_eV": {"r²SCAN+rVV10": 3.88, "HSE06-D3(BJ)": 4.22}, "band_edges_from_the_vacuum_eV": {"r²SCAN+rVV10": {"highest_filled": -4.3, "lowest_empty": -0.41}, "HSE06-D3(BJ)": {"highest_filled": -4.73, "lowest_empty": -0.51}}, "dipole_e_Å": -0.06, "positions_Å": "P6 4.11 3.77 18.85; C7 6.00 3.77 18.47; C22 3.83 2.45 17.62; C26 3.83 5.10 17.62"}, {"state": "H₂ in the gas", "formula": "H₂", "bonded_neighbours_Å": {"H1": "H2 0.74"}, "bader_charges_e": {"H1": 0.0}, "homo_lumo_gap_eV": {"r²SCAN+rVV10": 10.91, "HSE06-D3(BJ)": 11.48}}]}, "notes_on_the_results": {"doubts": ["In at least one state a carrier lies partly on the slab's held underside, so the energies may differ from a thick crystal's.", "As DFT relaxed the state “P in the top atomic layer”, P6–C39 and P6–C43 parted.", "As DFT relaxed the state “P in the top atomic layer, without that site's H”, P6–C39 and P6–C43 parted.", "The program warned of the electronic state or energy of the state “P in the third atomic layer (between the dimer rows)” (density in vacuum).", "The program warned of the electronic state or energy of the state “P in the third atomic layer (under a dimer row)” (density in vacuum).", "The program warned of the electronic state or energy of the state “P in the fourth atomic layer (between the dimer rows)” (density in vacuum).", "The program warned of the electronic state or energy of the state “P in the fourth atomic layer (under a dimer row)” (density in vacuum).", "The program warned of the electronic state or energy of the state “P in the sixth atomic layer” (density in vacuum).", "The program warned of the electronic state or energy of the state “P in the ninth atomic layer” (density in vacuum)."]}, "run_times": ["r²SCAN+rVV10 relaxation in our DFT code, with the learned potential PET-MAD choosing the steps, 9 runs (255 to 256 atoms): 158 to 1,598 s each on 16 vCPUs (AMD EPYC, Intel Xeon).", "r²SCAN+rVV10 single point in our DFT code, with a search for lower electronic states, 10 runs (255 to 256 atoms): 177 to 1,137 s each on 16 vCPUs (AMD EPYC, Intel Xeon).", "r²SCAN+rVV10 relaxation of a molecule in our DFT code, with the learned potential PET-MAD choosing the steps (2 atoms): 15 s on 8 vCPUs (AMD EPYC).", "r²SCAN+rVV10 single point of a molecule in our DFT code, with a search for lower electronic states, 2 runs (2 atoms): 18 to 20 s each on 8 vCPUs (AMD EPYC).", "rev-vdW-DF2 single point in our DFT code, with a search for lower electronic states, 9 runs (255 to 256 atoms): 216 to 1,212 s each on 16 vCPUs (AMD EPYC, AMD EPYC 9755, Intel Xeon, Intel Xeon Platinum 8375C).", "RPBE single point in our DFT code, with a search for lower electronic states, 9 runs (255 to 256 atoms): 111 to 1,356 s each on 16 vCPUs (AMD EPYC, Intel Xeon, Intel Xeon 6975P-C).", "HSE06-D3(BJ) single point in our DFT code, with a search for lower electronic states, 9 runs (255 to 256 atoms): 22 to 56 s each on one H100.", "ωB97M-V single point in our DFT code, with a search for lower electronic states, 3 runs (255 to 256 atoms): 58 to 68 s each on one H100.", "r²SCAN+rVV10 single point in our DFT code, with a search for lower electronic states, 8 runs (256 atoms): 396 to 1,280 s each on 32 vCPUs (AMD EPYC, Intel Xeon).", "rev-vdW-DF2 single point of a molecule in our DFT code, with a search for lower electronic states (2 atoms): 9 s on 8 vCPUs (AMD EPYC).", "RPBE single point of a molecule in our DFT code, with a search for lower electronic states (2 atoms): 6 s on 8 vCPUs (AMD EPYC).", "HSE06-D3(BJ) single point of a molecule in our DFT code, with a search for lower electronic states (2 atoms): 9 s on 8 vCPUs (AMD EPYC).", "ωB97M-V single point of a molecule in our DFT code, with a search for lower electronic states (2 atoms): 22 s on 8 vCPUs (AMD EPYC)."]}